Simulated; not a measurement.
{"formula": "BaBr2·2H2O", "space_group": "C2/c", "property": "band gap", "method": {"name": "HSE06, without phonons or spin–orbit coupling, but for the values that name the coupling", "program": "dft"}, "notes": ["The change that spin–orbit coupling makes to the gap is from HSE06 made self-consistent with it."], "values": {"band_gap_eV": 5.72, "gap_type": "direct", "valence_top_at": "Γ", "conduction_bottom_at": "Γ", "least_direct_gap_eV": 5.72, "band_gap_with_spin_orbit_eV": 5.55, "least_direct_gap_with_spin_orbit_eV": 5.55}, "structure": {"cell": {"a": 10.496, "b": 7.165, "c": 8.381, "beta": 113.53}, "sites": [["Ba", "4e", 0, 0.1023, 0.25], ["O", "8f", 0.0073, 0.2387, 0.9408], ["H", "8f", 0.073, 0.3136, 0.6306], ["H", "8f", 0.0869, 0.3154, 0.95], ["Br", "8f", 0.2172, 0.4758, 0.3519]], "relaxed_in": "r²SCAN", "starting_structure": "a calculated one from the Materials Project"}, "ground_state": {"method": "r²SCAN", "program": "dft", "energy_above_hull_meV_per_atom": 0, "band_gap_eV": 5.16, "magnetic_order": "none"}, "notes_on_the_results": {"on_the_method": {"known_error": "In our tests on crystals other than halides to which it gave 4 to 6 eV, HSE06 missed 14 measured band gaps by 0.4 eV on average, nearly always too narrow, and 28 edges of absorption by as much, either way."}}, "run_times": {"this_property": ["HSE06 single point with band energies (18 atoms, 18 k-points, bands at 4 k-points): 11 s on 16 vCPUs (AMD EPYC).", "r²SCAN+SOC single point with band energies (18 atoms, 24 k-points, with a search for the band edges over many further k-points): 11 s on 16 vCPUs (AMD EPYC).", "HSE06+SOC single point (18 atoms, 18 k-points): 31 s on 16 vCPUs (AMD EPYC).", "Together these used 14 vCPU-minutes."]}}